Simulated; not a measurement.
{"formula": "WMnP2", "space_group": "P6_3/mmc", "property": "plasma frequency and Fermi velocity", "method": {"name": "r²SCAN", "program": "The DFT code and BoltzTraP2 26.3.1", "known_error": "In our tests on 28 metals, its plasma frequencies missed the measured ones by 13% in the median and were mostly too high, most of all in the magnets Fe and FeSn, at 1.7 and 2.6 times the measured."}, "notes": ["BoltzTraP2 interpolated the bands from 595 irreducible k-points. The sums over the Fermi surface are at 300 K, without spin–orbit coupling. The plasma frequency is Drude's, unscreened. All electrons are taken to have one mean free path λ, which isn't calculated. Correlations that make electrons heavier are left out.", "These are the figures of the magnetic order that is given, and can change much with that order.", "The remaining notes are on the crystal's structure and ground state.", "r²SCAN can give a metal moments that are too large, or that the real one lacks, and can choose the wrong order."], "structure": {"cell": {"a": 3.257, "c": 12.152}, "sites": [["W", "2b", 0, 0, 0.25], ["Mn", "2a", 0, 0, 0], ["P", "4f", "1/3", "2/3", 0.1198]], "relaxed_in": "r²SCAN", "starting_structure": "a calculated one, made by putting other elements into a structure from the Materials Project or the Crystallography Open Database and relaxing it with the learned potential PET-OMat"}, "values": {"plasma_frequency_eV": 2.98, "rms_fermi_velocity_1e5_m_per_s": 3.28, "resistivity_times_mean_free_path_1e-16_ohm_m2": 19.5, "lowest_plasma_frequency_eV": 2.77, "highest_plasma_frequency_eV": 3.07, "resistivity_times_mean_free_path_along_best_axis_1e-16_ohm_m2": 17.3, "resistivity_times_mean_free_path_along_worst_axis_1e-16_ohm_m2": 26.3}, "ground_state": {"method": "r²SCAN", "program": "dft", "energy_above_hull_meV_per_atom": 0, "magnetic_order": "antiferromagnetic"}, "notes_on_the_results": {"notes": ["The plasma frequency is 3.07 eV in the ab plane and 2.77 along c, with a root mean square of 2.98. On their own k-mesh, these sums have 0.44 states per eV and atom at the Fermi level.", "The resistivity times λ is 17.3 × 10⁻¹⁶ Ω m² in the ab plane and 26.3 along c, with a harmonic mean of 19.5."]}, "run_times": {"this_property": ["r²SCAN single point with band energies, 5 runs (8 atoms, 900 k-points, spin-polarised): from 11 s (bands at 88 k-points) to 23 s (bands at 595 k-points) on 16 vCPUs (AMD EPYC), summing to 77 s.", "BoltzTraP2, band interpolation and Boltzmann transport, 3 runs (8 atoms, 8 bands): from 4 s (88 irreducible k-points) to 6 s (595 irreducible k-points) on 4 vCPUs (Intel Xeon), summing to 14 s.", "Together these used 21 vCPU-minutes."]}}